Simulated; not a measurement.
{"formula": "TlDyS2", "space_group": "R-3m", "property": "electric field gradients and quadrupole couplings", "method": {"name": "r²SCAN+rVV10", "program": "our DFT code", "known_error": "In our tests on 74 crystals, 83 quadrupole couplings of various elements lay typically 10% from the measured ones, and within 25% four times in five, though small ones can be far off."}, "notes": ["The gradients are for atoms at rest. Vzz is the tensor's principal value of largest size. A coupling is the size of eQVzz/h, for the isotope's tabulated quadrupole moment Q (Stone, IAEA, INDC(NDS)-0833, 2021).", "Spin–orbit coupling is left out, which can move the gradients at and beside Tl. In our tests it moved some heavy elements' by next to nothing, and Bi's in Bi₂Se₃ by over half.", "We haven't compared a gradient at Tl with measurement, so the known error doesn't cover it.", "Any hyperfine field from the 4f moments of Dy is left out.", "The remaining notes are on the crystal's structure and ground state.", "Dy is calculated as trivalent, with its 4f electrons held in the core, so their moment and levels are left out. Its PAW file is pslibrary's, regenerated with an added f projector that was set by agreement with VASP.", "The gap in r²SCAN+rVV10 is typically 20 to 30% too narrow, by our tests.", "With spin–orbit coupling a gap in r²SCAN+rVV10 is usually too narrow, so it needn't be nearer the real one than the gap without.", "The ground state's values with spin–orbit coupling are our DFT code's without it, plus the changes that VASP finds in r²SCAN, since our DFT code can't add it with our PAW files that hold 4f electrons in the core."], "caution": "The crystal's structure or ground state is in some doubt; see the notes after the results.", "structure": {"cell": {"a": 3.984, "c": 22.374}, "sites": [["Tl", "3a", 0, 0, 0], ["Dy", "3b", 0, 0, 0.5], ["S", "6c", 0, 0, 0.2333]], "relaxed_in": "r²SCAN+rVV10", "starting_structure": "a calculated one from the Materials Project"}, "values": {"sites": {"Tl": {"Vzz_1e21_V_per_m2": -7.65, "asymmetry": 0.0}, "Dy": {"Vzz_1e21_V_per_m2": null}, "S": {"Vzz_1e21_V_per_m2": 1.13, "asymmetry": 0.0, "Vzz_axis": "along c", "isotope": "33S", "quadrupole_coupling_size_MHz": 1.89, "highest_NQR_line_MHz": 0.947}}}, "ground_state": {"method": "r²SCAN+rVV10", "program": "our DFT code", "energy_above_hull_meV_per_atom": 0, "magnetic_order_without_4f_moments": "none"}, "notes_on_the_results": {"notes": ["In 10²¹ V/m², Vzz comes out as +3.37 (asymmetry 0.00) at Dy. That isn't given as a value, since the 4f electrons are frozen as a round shell, which leaves out their own gradient.", "By Löwdin's projections, S's p orbital along the axis of Vzz holds 1.56 electrons, and the two across it 1.60 each on average. These counts move charge from anions to cations, so they compare only between sites with like neighbours, and to about 0.03 electron. In our tests an imbalance of under 0.2 electron followed the gradient poorly.", "The remaining notes are on the crystal's structure and ground state.", "The ground state's band edges weren't searched for again with spin–orbit coupling, so its gap with that may be too wide."]}, "run_times": {"this_property": ["Our DFT code, r²SCAN+rVV10 single point with electric field gradients (4 atoms, 400 k-points): 6 s on 4 vCPUs (AMD EPYC).", "Our DFT code, r²SCAN+rVV10 single point (4 atoms, 400 k-points): 7 s on 4 vCPUs (AMD EPYC).", "Together these used 52 vCPU-seconds."]}}